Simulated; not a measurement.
{"formula": "Zn2Ti2SnO7", "space_group": "Cmcm", "property": "band gap", "method": {"name": "HSE06, without phonons or spin–orbit coupling, but for the values that name the coupling", "program": "dft", "known_error": "In our tests on 25 oxides of early transition metals to which it gave 2 to 4 eV, HSE06 missed the measured gap, mostly an edge of absorption, by 0.4 eV on average, and was usually too wide."}, "notes": ["HSE06's band edges were sought on its k-mesh, at points where the ground state's bands lie at or near their edges, and where its own levels pointed to a narrower gap. So a place that symmetry doesn't fix is usually taken from those bands, and is only rough.", "The change that spin–orbit coupling makes to the gap is from HSE06 made self-consistent with it.", "Coordinates of k are in the reciprocal axes of the conventional cell."], "values": {"band_gap_eV": 3.52, "gap_type": "indirect", "valence_top_at": "near k = (0, 0.45, 0)", "conduction_bottom_at": "zone-boundary point k = (1, 0, 0)", "least_direct_gap_eV": 3.69, "least_direct_gap_at": "near k = (0, 0.45, 0)", "band_gap_with_spin_orbit_eV": 3.51, "least_direct_gap_with_spin_orbit_eV": 3.68}, "structure": {"cell": {"a": 14.017, "b": 7.145, "c": 6.522}, "sites": [["Zn", "8e", 0.1945, 0, 0], ["Ti", "8g", 0.1162, 0.3653, 0.25], ["Sn", "4c", 0, 0.8146, 0.25], ["O", "4c", 0, 0.5113, 0.25], ["O", "8g", 0.2301, 0.4868, 0.25], ["O", "16h", 0.1136, 0.2233, 0.0238]], "relaxed_in": "r²SCAN", "starting_structure": "a calculated one from the Alexandria database"}, "ground_state": {"method": "r²SCAN", "program": "dft", "energy_above_hull_meV_per_atom": 112, "band_gap_eV": 2.8, "band_gap_with_spin_orbit_eV": 2.79, "magnetic_order": "none"}, "run_times": {"this_property": ["HSE06 single point with band energies, 2 runs (24 atoms): 24 s (3×3×3 k-mesh, bands at 2 k-points) and 30 s (36 k-points, bands at 4 k-points) on 16 vCPUs (AMD EPYC).", "HSE06+SOC single point with band energies (24 atoms, 3×3×3 k-mesh, bands at 2 k-points): 2.1 min on 32 vCPUs (AMD EPYC).", "Together these used 83 vCPU-minutes."]}}